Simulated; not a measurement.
{"formula": "LiTlIBr", "space_group": "P6_3mc", "property": "orbital make-up of the electronic states", "method": {"name": "r²SCAN+rVV10, with Löwdin's projections of the states", "program": "our DFT code", "known_error": "In our tests on 61 crystals, our DFT code and VASP agreed within 0.05 eV on a centre and 1 point on a share nine times in ten, but another choice of orbitals often changes a share by 10 to 60% of itself, and typically moves a centre by 0.1 eV, or by 0.3 for an early metal's d and 0.7 for a metal's p."}, "notes": ["Our DFT code projects the states on free atoms' orbitals, made orthogonal by Löwdin's method, and our own script averages over energy, so counts and shares are approximate.", "A shell's centre is the mean energy of the middle 80% of its filled states, over all its element's atoms, and its marks are the means around their 10% and 90% points. Its count includes its share of the bonds, so a formally empty shell has one too.", "Energies are from the valence-band top, and states are counted down to −17 eV. A shell may have gaps between its marks, so its centre is a mean and needn't be a level. Weight in a distant band can pull a mark far out, and the centre too.", "The shares of the highest filled and the lowest empty state are means over any states that are degenerate with them. Those within 0.3 eV can differ, since a flatter band nearby can outweigh that state.", "The rest of the states lies in shells that aren't named, such as most elements' outer s, or in no orbital, as between the atoms. Most metals' empty p shells aren't projected on, so their neighbours' counts and shares take in part of that weight.", "These states are calculated without spin–orbit coupling, which would split Br 4p, I 5p and Tl 6p.", "The remaining notes are on the crystal's structure and ground state.", "Without spin–orbit coupling, the gap in r²SCAN+rVV10 of a halide of Tl or Pb is typically about 10% too narrow.", "With spin–orbit coupling a gap in r²SCAN+rVV10 is usually too narrow, so it needn't be nearer the real one than the gap without."], "structure": {"cell": {"a": 4.521, "c": 15.651}, "sites": [["Li", "2a", 0, 0, 0], ["Tl", "2b", "1/3", "2/3", 0.2322], ["I", "2b", "1/3", "2/3", 0.5666], ["Br", "2a", 0, 0, 0.3438]], "relaxed_in": "r²SCAN+rVV10", "starting_structure": "a calculated one from the Alexandria database"}, "values": {"filled_shells": {"Tl 6s": {"electrons_per_atom": 1.9, "centre_eV": -3.63, "lower_mark_eV": -4.7, "upper_mark_eV": -0.4}, "Tl 6p": {"electrons_per_atom": 0.9, "centre_eV": null, "lower_mark_eV": null, "upper_mark_eV": -1.2}, "I 5p": {"electrons_per_atom": 5.5, "centre_eV": -1.5, "lower_mark_eV": -2.5, "upper_mark_eV": -0.6}, "Br 4p": {"electrons_per_atom": 5.5, "centre_eV": -1.69, "lower_mark_eV": -3.3, "upper_mark_eV": -0.5}}, "shares_within_0.3_eV_of_the_valence_band_top_percent": {"Br 4p": 39, "I 5p": 35, "Tl 6s": 24, "Tl 6p": 1, "the rest": 2}, "shares_within_0.3_eV_of_the_conduction_band_bottom_percent": {"Tl 6p": 70, "Br 4p": 7, "I 5p": 5, "the rest": 18}, "shares_of_the_highest_filled_state_percent": {"I 5p": 41, "Br 4p": 34, "Tl 6s": 24, "Tl 6p": 1, "the rest": 1}, "shares_of_the_lowest_empty_state_percent": {"Tl 6p": 71, "Br 4p": 7, "I 5p": 5, "the rest": 18}}, "ground_state": {"method": "r²SCAN+rVV10", "program": "our DFT code", "energy_above_hull_meV_per_atom": 98, "magnetic_order": "none"}, "notes_on_the_results": {"notes": ["Part of Tl 6p lies far down, among the s bands, which pull its lower mark down to −13.2 eV, and can pull its centre too, which comes out at −3.50 eV, so neither is given as a value."]}, "run_times": {"this_property": ["Our DFT code, r²SCAN+rVV10 single point with density of states (8 atoms, 147 k-points, 784-point k-mesh for the density of states): 21 s on 16 vCPUs (Intel Xeon)."]}}